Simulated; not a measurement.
{"formula": "Sr2SnO4", "space_group": "P4_2/ncm", "property": "spin–orbit splittings at the band edges", "method": {"name": "r²SCAN with spin–orbit coupling", "program": "dft", "known_error": "In our tests on 11 semiconductors with no atom heavier than tellurium, r²SCAN's split-off energies were typically 5% under the measured ones (in Carrier and Wei, arXiv:cond-mat/0403409), while its gaps are usually too narrow, and its spin splittings have had only one test against measurement (Sakano et al., arXiv:1205.3005)."}, "notes": ["The bands, and so the gap, were made self-consistent with spin–orbit coupling, with no atom moved.", "The crystal has an inversion, which with time reversal keeps every level twofold, so no band's spins are split.", "The remaining notes are on the crystal's structure and ground state.", "The gap in r²SCAN is typically 20 to 30% too narrow, by our tests."], "values": {"r²SCAN_gap_without_the_coupling_eV": 3.62, "r²SCAN_gap_with_the_coupling_eV": 3.62, "valence_top_at": "Γ", "conduction_bottom_at": "Γ", "valence_spin_splitting_meV": 0, "valence_spin_splitting_coefficient_α_eV_Å": 0, "conduction_spin_splitting_meV": 0, "conduction_spin_splitting_coefficient_α_eV_Å": 0}, "measured": ["Measured on Sr2SnO4 (Cmce): optical gap 4.6 eV (roughly, at an unstated temperature, by optical absorption)."], "structure": {"origin_choice": 2, "cell": {"a": 5.773, "c": 12.502}, "sites": [["Sr", "8i", 0.0116, 0.0116, 0.1468], ["Sn", "4c", 0, 0, 0.5], ["O", "4a", 0.75, 0.25, 0], ["O", "4e", 0.25, 0.25, 0.4753], ["O", "8i", 0.0364, 0.0364, 0.6628]], "relaxed_in": "r²SCAN", "starting_structure": "a calculated one from the Materials Project"}, "ground_state": {"method": "r²SCAN", "program": "dft", "energy_above_hull_meV_per_atom": 0, "magnetic_order": "none"}, "notes_on_the_results": {"notes": ["Without the coupling, neither edge is a threefold level that lies clear of the other bands, so no split-off energy is given.", "The remaining notes are on the crystal's structure and ground state.", "The crystal's relaxation began in space group Pccn with 28 atoms in the primitive cell, and ended within 0.03 Å of the higher symmetry of space group P4_2/ncm."]}, "run_times": {"this_property": ["r²SCAN+SOC single point with band energies (28 atoms, 24 k-points, with a search for the band edges over many further k-points): 23 s on 16 vCPUs (AMD EPYC)."]}}